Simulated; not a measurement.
{"formula": "MoO2F2", "space_group": "Pmc2_1", "property": "large polarons", "method": {"name": "r²SCAN+rVV10, by Fröhlich's model and Feynman's solution of it, from the band masses, the Born charges and the vibrations at Γ, with the response to a field in r²SCAN", "program": "dft", "known_error": "In our tests on six simple semiconductors and halides, the electrons' coupling lay within 20% of the value that follows from measurements in five (listed by Devreese, arXiv:cond-mat/0004497) and was half of it in CuCl (whose measured phonon we took from memory), and holes, edges of d or f bands and compounds of Pb, Bi or Po weren't tested."}, "notes": ["Masses are in electron masses, at the polar phonons' energy from each band edge, and α is the Fröhlich coupling. The model leaves out short-range forces, which can trap a carrier whatever its α.", "Here k is in the reciprocal vectors of the cell that is given.", "The remaining notes are on the crystal's structure and ground state.", "In a wide-gap oxide of Ti, V, Nb, Ta, Mo or W, the gap in r²SCAN+rVV10 is typically 0 to 15% below the measured edge of absorption, by our tests."], "caution": "Some of these results are doubtful; see the notes after them.", "values": {"electron_frohlich_coupling": null, "electron_polaron_binding_meV": null, "electron_polaron_mass_m_e": null, "hole_frohlich_coupling": null, "hole_polaron_binding_meV": null, "hole_polaron_mass_m_e": null, "mean_longitudinal_polar_phonon_meV": null}, "structure": {"cell": {"a": 6.38, "b": 3.944, "c": 7.793}, "sites": [["Mo", "2a", 0, 0.0614, 0], ["O", "2a", 0, 0.0063, 0.219], ["O", "2a", 0, 0.4935, 0.9765], ["F", "4c", 0.278, 0.0289, 0.4558]], "relaxed_in": "r²SCAN+rVV10", "starting_structure": "a calculated one from the Alexandria database"}, "ground_state": {"method": "r²SCAN+rVV10", "program": "dft", "energy_above_hull_meV_per_atom": 61, "magnetic_order": "none"}, "notes_on_the_results": {"notes": ["A vibration at Γ is too near zero to tell whether the crystal would distort. It lies at 20i cm⁻¹, and its kinetic energy is 67% F and 30% O.", "ε∞ is 2.55. What follows is for the undistorted crystal, and leaves out any vibration that stays imaginary with the long wave's own field. By the others, 1/ε∞ − 1/ε₀, as a mean over directions, is 0.142. The longitudinal polar modes that screen most lie between 37 and 124 meV. One mean stands for them only roughly. Of all this, only ε∞ counts as a value.", "Electrons, at a point near k = (0, 0.05, 0): their bands are flat in some direction, so they have no mass, and the model doesn't apply.", "Holes, at the zone-boundary point k = (0.5, 0.5, 0): the conductivity mass is 2.0, and α uses ⟨√m⟩² = 2.8. Summed over the polar modes, α is 2.96, and with a mean phonon of 83 meV the length √(ħ/2mω) is 4.1 Å. The polaron is bound by 258 meV, and its mass is 5.7. With the band's anisotropy, the coupling is taken to add to the polaron's mass as α = 4.31 would in a round band. By direction and band, the masses run from about 1.0 to 40 or more, so one mass stands for them only roughly. So heavy a carrier, with so short a length, may really be a small polaron, which this model doesn't describe. None of these numbers for the holes counts as a value, since the crystal may distort.", "The remaining notes are on the crystal's structure and ground state.", "The crystal lies 61 meV per atom above another structure of this formula, one from Alexandria in space group Cmcm."]}, "run_times": {"this_property": ["r²SCAN+rVV10 finite-difference Γ-point phonons with their ground state (10 atoms, 54 k-points): 50 s on 16 vCPUs (Intel Xeon).", "r²SCAN DFPT permittivity and Born charges with their ground state (10 atoms, 54 k-points, further k-points of its own for the field's response): 13 s on 16 vCPUs (AMD EPYC).", "r²SCAN+rVV10 single point with band energies (10 atoms, 54 k-points, bands at 99 k-points): 13 s on 16 vCPUs (Intel Xeon).", "r²SCAN+rVV10 single point with band energies, 2 runs (10 atoms, 54 k-points): 11 s (bands at 1 k-point) and 27 s (bands at 56 k-points) on 4 vCPUs (Intel Xeon).", "Together these used 23 vCPU-minutes."]}}